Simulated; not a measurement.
{"film": "amorphous In–Ga–Zn oxide (In:Ga:Zn = 1:2:1)", "defect": "an oxygen vacancy", "method": "Plane-wave PAW DFT in VASP 6.6.1, with the potentials In_d, Ga_d_GW, Zn, O and H, at 450 eV, in a periodic amorphous cell of about 72 metal atoms, made self-consistent at the one k-point (¼, ¼, ¼). Each run begins with a rough one in PBEsol, which in a charged cell gives a BRMIX warning, as it starts from neutral atoms. Every run is a single point at a structure that r²SCAN relaxed in our DFT code, in a cell that a learned potential had quenched. A defect's structure is a minimum from a search about one site. It needn't be the lowest there, nor its charge the stable one. The cell has one defect for about 100 O, and a uniform background cancels any charge. Its O are matched to the perfect film's by the least movement, which also names any vacant site, and a distance from the defect is from the nearest of that site and its H. r²SCAN and LAK are meta-GGAs, and HSE06 is a screened hybrid. A quadrupole coupling, as NMR sees it, is C_Q = eQV_zz/h, where V_zz is the largest principal value in size of the electric field gradient at the nucleus, with the atoms at rest and no spin. η is that tensor's asymmetry, from 0 to 1, and near 1 the sign of C_Q means little. Q is 2.85783 for ²H, −25.58 for ¹⁷O, 772 for ¹¹⁵In, 107 for ⁷¹Ga and 122 for ⁶⁷Zn, in mb (Pyykkö, Mol. Phys. 116, 1328, 2018), the last good to 8%. The cores are frozen, so their polarisation is left out. The atoms described are any H, any hydroxyl's O, the nearest metal to any H on metal and, where electrons are trapped, the nearby metal or pair of metals whose spheres gain most s electrons in r²SCAN. Beside an H, those must also match the metals that hold the electrons in our DFT code. If that leaves no O or no metal, the most changed one is added, which is that within 4 Å whose 1s level the defect moves most, up or down. In, Ga and Zn count as bonded to O within 2.65, 2.35 and 2.5 Å, and to H within 2.45, 2.2 and 2.25, and H to O within 1.3.", "film's_making": "The film is modelled by 8 cubic, periodic and stoichiometric cells of 171 atoms, with no surface and no hydrogen of their own. A learned potential cooled each from a melt, at 10 K/ps from 1,900 to 700 K, at no pressure. r²SCAN relaxed the cells to zero pressure, though a cube keeps a shear stress of about 1 GPa, and aged them: it put a vacancy (neutral, and +2) or a proton at each O, or a hydride beside each metal atom, relaxed, undid that and relaxed again, and kept any form that was over 0.04 eV lower with no O–O or metal–metal bond. A wider search can still find lower ones. A sputtered or ALD film isn't made so, and its structure may differ.", "known_errors": "Against PySCF's r²SCAN with all electrons in 11 small molecules, the gradients at In, Ga and Zn were on average 10 to 12% too small with the usual potentials, and 2 to 4% with semicore ones, which free the next s and p shells. With either they were about 4% too small at O, and 3% too large at H. In four cells of amorphous InGaZnO₄, semicore potentials raised In's by 10%, Ga's by 9% and Zn's by 4%. No value here is corrected for that. In five defects' cells with the usual potentials, a cutoff of 600 eV or four k-points moved an element's in r²SCAN by under 1% on average. No larger cell was tried, and no second code has repeated a film.", "lab_check": "Against seven measured couplings of Zn, Ga and O in crystalline oxides and hydroxides, r²SCAN's median miss was 20%, which misses our bar of 15%, LAK's 20% and HSE06's 18%. r²SCAN's were 20 to 26% too small at three Ga, 43% at the one Zn, and up to 17% too large at three O. With semicore potentials, which we tried afterwards, its median miss was 18%. We found none at In or H, or in a film.", "series": "Quadrupole couplings: oxygen vacancies in amorphous In–Ga–Zn oxide (In:Ga:Zn = 1:2:1)", "cell": {"name": "cell 4, site 84", "atoms_with_no_defect": "In18 Ga36 Zn18 O99", "side_Å": 12.97, "film's_density_g/cm³": 5.66}, "charge": "+2", "metals_about_the_vacant_site_in_the_perfect_film": "Ga3", "atoms_within_4_Å_of_the_defect_or_described_below,_by_their_numbers_in_this_cell,_xyz_in_Å": "the vacant site: 0.00 0.00 0.00; Ga 34: -1.40 2.02 0.03; O 100: -0.25 2.11 1.43; Ga 35: -0.82 -2.47 0.45; O 98: 0.49 -2.19 1.58; Ga 53: 2.61 0.44 -1.02; O 123: 1.69 -0.52 -2.23; O 86: 2.01 2.06 -0.36; O 136: -2.49 -1.75 0.64; O 147: -0.46 -2.78 -1.32; O 151: -1.19 0.20 -2.91; O 110: -0.62 2.67 -1.57; O 167: -3.02 1.11 -0.06; O 159: 3.43 -0.56 0.24; Zn 63: -1.48 -1.68 -2.69; Zn 64: -3.31 -0.14 1.47; Ga 43: 1.51 2.85 1.65; O 168: 2.65 1.46 2.32; Ga 49: 1.46 3.11 -1.80; In 12: 0.60 0.36 -3.89; Zn 65: 1.41 -3.46 -1.37; O 102: -2.46 0.51 3.09", "about_this_form": ["The film doesn't go back once this defect is undone, so its changes include a lasting rearrangement."], "nuclei": [{"nucleus": "¹⁷O of atom 136", "is": "the most changed O within 4 Å", "neighbours_(and_how_many_O_each_metal_has)": "Ga at 1.83 Å (4 O), Ga at 1.85 Å (4 O), Zn at 1.99 Å (4 O)", "from_the_defect_Å": 3.11, "in_the_perfect_film": "Ga at 1.81 Å (4 O), Ga at 1.82 Å (4 O), Zn at 1.98 Å (4 O)", "moved_from_there_Å": 0.49, "in_the_perfect_film_in_r²SCAN": {"C_Q_MHz": 5.15, "η": 0.38}, "C_Q_MHz": {"r²SCAN": 5.32, "LAK": 4.97, "HSE06": 5.53}, "η": {"r²SCAN": 0.35, "LAK": 0.36, "HSE06": 0.34}}, {"nucleus": "⁷¹Ga of atom 35", "is": "the most changed metal within 4 Å", "neighbours": "O at 1.75, 1.83, 1.84 and 2.17 Å; nearest metal Ga at 2.77 Å", "from_the_defect_Å": 2.64, "in_the_perfect_film": "O at 1.81, 1.81, 1.87 and 1.89 Å; nearest metal Zn at 3.05 Å", "moved_from_there_Å": 0.8, "in_the_perfect_film_in_r²SCAN": {"C_Q_MHz": -12.5, "η": 0.76}, "C_Q_MHz": {"r²SCAN": 45.3, "LAK": 45.4, "HSE06": 47.1}, "η": {"r²SCAN": 0.39, "LAK": 0.39, "HSE06": 0.4}}], "other_atoms_within_4_Å": {"columns": "the atom (and its neighbours), its distance from the defect in Å, C_Q in MHz in the perfect film in r²SCAN, the same here in r²SCAN, LAK and HSE06, and η here in r²SCAN", "rows": ["Ga 34 (4 O) 2.46 -11.9 22.6 22.6 23.8 0.83", "O 100 (InGa2) 2.56 6.53 5.26 4.81 5.47 0.81", "O 98 (Ga2) 2.74 -6.06 -6.71 -6.23 -6.97 0.37", "Ga 53 (4 O) 2.83 18.7 33.1 33.3 34.6 0.29", "O 123 (InGaZn) 2.84 4.42 -4.54 -4.35 -4.68 0.74", "O 86 (Ga3) 2.90 4.57 5.28 4.99 5.44 0.53", "O 147 (Ga2Zn2) 3.11 2.95 2.83 2.63 2.89 0.69", "O 151 (In2Zn) 3.15 5.56 5.27 4.80 5.58 0.46", "O 110 (In2Ga2) 3.16 -2.76 -2.64 -2.57 -2.65 0.40", "O 167 (Ga2Zn) 3.22 5.41 5.93 5.60 6.10 0.51", "O 159 (Ga3) 3.49 6.06 5.65 5.29 5.79 0.11", "Zn 63 (4 O) 3.50 -15.6 -12.7 -13.0 -13.3 0.93", "Zn 64 (4 O) 3.62 10.4 10.7 11.0 11.2 0.77", "Ga 43 (5 O, was 4 O) 3.62 -18.4 -14.9 -15.1 -15.5 0.41", "O 168 (Ga3) 3.82 6.11 5.86 5.40 6.11 0.45", "Ga 49 (5 O) 3.88 10.6 -11.2 -11.3 -11.6 0.71", "In 12 (6 O) 3.95 205 198 195 210 0.35", "Zn 65 (4 O) 3.98 -16.8 -17.4 -17.7 -18.2 0.78", "O 102 (InGaZn) 3.98 5.58 5.25 4.80 5.50 0.62"]}, "run_times": ["r²SCAN ground state, with core levels and field gradients, in VASP, 2 runs (170 to 171 atoms): 1,063 to 1,137 s each on 16 vCPUs (AMD EPYC, Intel Xeon).", "LAK ground state, with core levels and field gradients, in VASP (170 atoms): 698 s on 16 vCPUs (Intel Xeon).", "HSE06 ground state, with core levels and field gradients, in VASP (170 atoms): 1,775 s on 16 vCPUs (Intel Xeon)."]}